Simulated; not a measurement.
{"formula": "SrCO3", "space_group": "Pnma", "property": "relaxed structure and ground state", "method": {"name": "vdW-DF3-opt2", "program": "VASP 6.6.1", "in_general": "The crystal is relaxed with density functional theory in VASP, a plane-wave PAW code, using vdW-DF3-opt2, a nonlocal van der Waals functional, with spin. DFT starts from a learned potential's guess (PET-MAD or PET-OMat) where that lies near the starting structure, and from the starting structure too where the guess goes far. A few collinear magnetic orders are tried wherever a moment survives, and the relaxation keeps the starting symmetry unless such an order lowers it. All this is at 0 K, for perfectly ordered crystals, without zero-point energy, spin–orbit coupling or a Hubbard U. VASP gives the energies, forces and stresses, and our own optimiser moves the atoms and the cell, with the stress corrected for the finite cutoff."}, "structure": {"cell": {"a": 5.947, "b": 5.116, "c": 8.408}, "sites": [["Sr", "4c", 0.2428, 0.25, 0.0834], ["C", "4c", 0.0885, 0.25, 0.7406], ["O", "4c", 0.0992, 0.25, 0.587], ["O", "8d", 0.0888, 0.0309, 0.8182]], "relaxed_in": "vdW-DF3-opt2", "starting_structure": "a measured one from the Crystallography Open Database", "before_relaxation": {"space_group": "Pnma", "cell": {"a": 6.02, "b": 5.093, "c": 8.376}, "sites": [["Sr", "4c", 0.2417, 0.25, 0.0841], ["C", "4c", 0.08, 0.25, 0.742], ["O", "4c", 0.095, 0.25, 0.587], ["O", "8d", 0.088, 0.031, 0.819]]}}, "values": {"volume_Å3_per_atom": 12.79, "density_g_per_cm3": 3.83, "formation_energy_eV_per_atom": -2.453, "band_gap_eV": 4.39, "least_direct_gap_eV": 4.41, "magnetic_order": "none"}, "measured": ["Measured at an unlisted temperature: a = 6.020 Å, b = 5.093 Å and c = 8.376 Å (Pannhorst and Löhn, Zeitschrift für Kristallographie 131, 455, 1970; COD 9008198). The relaxed volume is 0.4% smaller. In the measured cell, the relaxed fractional coordinates put every atom within 0.06 Å of its measured place."], "notes_on_the_results": {"notes": ["Relaxed SrCO₃: space group Pnma, 20 atoms in the primitive cell, 12.79 Å³ per atom, 3.83 g/cm³", "Neighbours: Sr has 9 O at 2.56 to 2.73 Å. C has 3 O (1 at 1.29 and 2 at 1.30 Å). O1 has 1 C at 1.29 Å and 3 Sr (1 at 2.56 and 2 at 2.73 Å). O2 has 1 C at 1.30 Å and 3 Sr (1 at 2.58, 1 at 2.64 and 1 at 2.66 Å). The shortest Sr–C distance is 3.02 Å.", "Formation energy: −2.453 eV per atom, from fcc Sr (space group Fm-3m), graphite (space group P6_3/mmc) and O₂ molecules.", "Magnetism: no moments survive from a start with parallel spins.", "Band gap (vdW-DF3-opt2): 4.39 eV, indirect, from the zone-boundary point k = (0.5, 0, 0) to Γ. The least direct gap is 4.41 eV, at Γ. Here k is in the reciprocal axes of the conventional cell."]}, "run_times": {"this_calculation": ["VASP, vdW-DF3-opt2 single point, 2 runs (20 atoms): 60 s (24 k-points, spin-polarised, light settings) and 92 s (90 k-points) on 32 vCPUs (AMD EPYC).", "The learned potential PET-OMat, finite-difference Hessian to precondition DFT's relaxation (20 atoms): 16 s on 4 vCPUs (Intel Xeon).", "VASP, vdW-DF3-opt2 relaxation (20 atoms, 24 k-points, 3 steps): 2.2 min on 32 vCPUs (AMD EPYC).", "VASP, vdW-DF3-opt2 single point with band energies (20 atoms, 36 k-points, bands at 86 k-points): 4.5 min on 32 vCPUs (AMD EPYC).", "Together these used 5.0 vCPU-hours."]}}